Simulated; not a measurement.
{"material": "amorphous SiO₂/largely crystalline HfO₂ with an oxide layer of 75% Ba and 25% Y", "family": "dipole layers between amorphous silica and largely crystalline hafnia", "design": {"dopant": "Ba", "codopant": "Y", "share": 25}, "added_cations_1e14_per_cm2": {"Ba": 5.44, "Y": 1.81}, "method": "Learned potentials made this structure. NEP89 quenched the two films, and PET-MAD relaxed them, and then, with every mass set to 25 u, melted the middle of the stack at 5000 K, held it at 3200 K for 4.5 ps, cooled it to 1400 K in 9 ps and then to 100 K, and relaxed it. r²SCAN in our DFT code at 500 eV (PAW, Γ point, dipole correction) then relaxed it for up to 12 steps, towards 0.12 eV/Å. Atoms tagged 0 stayed where the potentials put them, and those tagged 2 moved as one body. The undoped stacks' and crystalline oxides' values were calculated beforehand in our DFT code, with the same PAW files. A threshold shift is the vacuum step of a blank, which is the same stack with a layer of HfO₂, less this stack's.", "check_against_measurements": {"summary": "This method missed its check against measured shifts twice. At first, against the stack with no layer, only three of La, Al, Y, Mg and Sc had the right sign, where four were asked. The blank was brought in after that, and Ti, Ta, Sr and three lanthanides were tried, the last with Y standing in for them in the melt. Differences between layers were then 0.32 V off (root mean square), where 0.25 was allowed and predicting no change gives 0.44. Against the blank, ten of the 11 shifts were too negative, and two of the three measured as positive weren't reproduced. The most negative shift was about twice the largest reported for it, and for the four new elements with negative measured shifts, differences were no better than predicting none. So the check supports a large change's direction, and not its size. Most measured doses are unknown, and two values are inferred from abstracts. The other elements, and the gap, thickness and energy, are unchecked.", "properties": {"threshold shift": {"bar": "missed, with differences between layers 0.32 V off, where 0.25 was allowed and predicting no change gives 0.44, and two of three measured positive shifts not reproduced", "least_change_taken_as_resolved": "0.75 V"}}}, "limits": "There is no silicon channel, gate metal or fixed charge, and the layer was put at the interface by hand. The potentials have no explicit long-range electrostatics. PET-MAD's energies favour large dipoles more than r²SCAN's do, so it probably exaggerates differences between layers. The slab's free faces can set its gap. The melt's height is fixed by an assumed volume for each oxide, which the added thickness mostly repeats.", "zero_of_the_shifts": "The blank only adds HfO₂ to HfO₂, which should shift nothing, yet its vacuum step lies 0.26 ± 0.05 V from that of the stack with no layer, for an unknown cause. So the zero of these shifts is unsure by about that much, and those from the blank were mostly more negative than the measured ones.", "cells": 128, "threshold_shift_V": {"mean": -1.22, "standard_error": 0.086}, "added_thickness_angstrom": {"mean": 2.956, "standard_error": 0.026}, "slab_gap_r2SCAN_plus_HSE06_opening_eV": {"mean": 4.646, "standard_error": 0.053}, "energy_per_cation_from_crystalline_oxide_eV": {"mean": -1.12, "standard_error": 0.03}, "single_cells_shifts_V": [0.09, -1.49, -0.96, -0.92, -1.63, 0.95, -4.13, -1.44, -1.92, -1.14, -1.02, -3.08, -1.26, -1.67, -0.98, -0.93, -1.22, -2.36, 0.63, -2.75, -0.72, -2.36, -0.47, -1.96, -0.77, -0.28, -0.79, -1.71, 0.24, -2.56, -0.4, -1.63, -1.32, 0.32, 0.39, -2.14, 0.72, -2.03, -1.36, -2.49, -2.16, 0.36, -3.36, -1.19, -2.33, -0.55, -1.84, 0.8, -0.84, -1.99, -0.62, -1.3, -3.19, -1.73, -0.0, -1.31, -3.18, -0.97, -0.44, -0.18, 0.27, -0.56, -1.2, -1.57, -1.97, -1.15, -0.3, -1.62, -2.79, -0.31, -0.77, -0.54, 0.24, -1.63, -1.44, -2.28, -1.83, -1.36, -2.12, -1.14, -1.65, -0.5, -1.58, -1.71, -0.92, -1.63, 0.32, -0.75, -2.92, -1.83, -1.08, -1.92, -1.62, 0.58, -0.85, -0.22, -1.58, -1.78, -1.87, -1.91, -2.68, -1.87, -0.5, -0.73, 0.18, -0.68, -1.77, -1.28, -0.48, -0.24, -0.63, -0.3, -0.58, -0.58, -0.9, -1.27, -1.52, -1.69, -0.91, -1.52, -1.27, -3.04, -0.16, -3.17, -0.59, -0.77, -1.19, -1.93], "report": "Means over 128 cells, each ± its standard error. Learned potentials melted, quenched and relaxed them, and r²SCAN relaxed their middles further.\nThreshold shift from the blank: −1.22 ± 0.09 V. Single cells scatter by 0.97 V, with quartiles of −1.83, −1.24 and −0.57 V.\nThat is a dipole of −0.45 ± 0.03 D for each added cation, counted positive where the hafnia's side is positive.\nFrom the stack with no layer, the shift would be −0.96 ± 0.09 V. The check against measurements didn't settle which zero is better.\nFormal ionic charges on the same atoms, with no electronic screening, would give −1.08 ± 0.36 V from the blank.\nIn 4 of the cells, HSE06 at fixed atoms moves the shift by +0.01 ± 0.02 V. That isn't included.\nNo measured shift was compared for Ba.\nMeasured with Y alone, in other stacks: −0.14 V for 0.1 nm of its oxide, and −0.22 V for 0.7 nm (Zheng et al., IEEE Transactions on Electron Devices, 2022).\nBa: effective coordination number 5.4, with Ba–O bonds of 2.70 Å. Of its oxygens, 55% also bind Si and 51% Hf. Its depths have a standard deviation of 2.1 Å.\nY: effective coordination number 5.2, with Y–O bonds of 2.25 Å. Of its oxygens, 42% also bind Si and 59% Hf. Its depths have a standard deviation of 2.1 Å.\nAgainst the stack with no layer, Si–O–Si bridges change by −1.3 ± 0.2 a cell, and oxygens on just one Si by +2.7 ± 0.3. Against the blank, whose HfO₂ itself opens about two bridges, they change by +0.8 ± 0.2 and −1.4 ± 0.3.\nThickness added to the stack with no layer: +2.96 ± 0.03 Å. The melt was held 3.04 Å taller, by an assumed 41.9 Å³ for each added cation with its oxygen, so this thickness mostly repeats an input.\nGap of the whole slab: 4.65 ± 0.05 eV, against 5.09 in the blank. It is r²SCAN's mean of 3.68 eV, plus the 0.96 eV that HSE06 adds in 4 of the cells.\nIn r²SCAN the highest filled state lies 94% on O, with 25% in the two unmelted outer layers. In r²SCAN the lowest empty state lies 56% on O, 20% on Hf, 13% on Si, 9% on Ba, with 51% in the two unmelted outer layers. A state's shares are as our DFT code divides it among the atoms, and another division would give other shares.\nEnergy to take in a cation from BaO (space group 225, relaxed in r²SCAN in VASP) and Y₂O₃ (space group 206, relaxed in r²SCAN in VASP): −1.12 ± 0.03 eV. It includes what the fast quench leaves in the glass.\nr²SCAN's root mean square force on the melted atoms was 0.28 eV/Å before it relaxed them. The largest force left in a cell has a median of 0.11 eV/Å, and is at most 2.24.", "run_times": ["melt and quench of 2 cells with the learned potential PET-MAD, 64 runs (161 atoms): 1,936 to 6,638 s each on 4 vCPUs (AMD EPYC, Intel Xeon).", "r²SCAN relaxation in our DFT code, 128 runs (161 atoms): 107 to 960 s each on 16 vCPUs (AMD EPYC, Intel Xeon).", "HSE06 single point in our DFT code, 4 runs (161 atoms): 423 to 945 s each on 16 vCPUs (AMD EPYC, Intel Xeon)."]}